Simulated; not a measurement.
{"material": "amorphous Ge₃₀Sb₁₅Se₃₇Te₁₈", "nominal_atomic_percent": {"Ge": 30.0, "Sb": 15.0, "Se": 37.0, "Te": 18.0}, "how_its_cells_were_made": "A learned potential (a NEP) cooled 6 melts of about 100 atoms (starting temperature 1200 K) at 0.7 K/ps, under 0.3 GPa, and another, PET-MAD, annealed them. VASP, in r²SCAN+rVV10 without spin, then relaxed each glass's atoms and volume at 0 K. The melts were cooled under a load, which was chosen to bring six trial glasses near their measured densities. So fast a quench leaves more disorder than a real glass has, and the composition may really crystallise or unmix.", "cell": "Number 3 of 6. One cell's values scatter about the glass's.", "atoms_in_the_cell": {"Ge": 29, "Sb": 14, "Se": 36, "Te": 18}, "structure": {"method": "A learned potential's quench, last relaxed in r²SCAN+rVV10 by our DFT code.", "cubic_cell_side_angstrom": 14.253, "positions_angstrom": {"Ge": [[14.1, 4.23, 10.85], [10.38, 12.93, 10.07], [8.92, 6.1, 8.46], [1.33, 5.4, 7.11], [8.54, 3.19, 13.56], [5.27, 4.3, 14.02], [7.89, 10.34, 9.24], [11.8, 9.99, 5.78], [6.74, 3.12, 7.81], [8.98, 5.13, 2.96], [6.6, 4.19, 3.51], [12.91, 0.92, 11.2], [2.32, 10.2, 2.81], [9.79, 10.38, 2.73], [10.93, 9.13, 11.41], [1.55, 4.11, 4.1], [10.3, 2.47, 9.55], [1.35, 9.42, 6.27], [12.42, 9.85, 9.58], [12.17, 5.84, 10.06], [5.04, 14.19, 1.24], [0.82, 11.93, 5.85], [9.33, 13.52, 13.28], [3.99, 5.69, 1.3], [13.7, 12.52, 2.58], [6.91, 14.06, 8.96], [8.9, 7.59, 3.31], [8.58, 8.65, 5.59], [1.57, 7.93, 10.38]], "Sb": [[2.42, 7.63, 0.07], [12.87, 1.33, 3.21], [8.99, 0.04, 2.45], [5.44, 5.18, 10.62], [13.87, 7.27, 5.98], [0.6, 1.9, 5.34], [1.54, 2.68, 13.73], [5.31, 10.49, 12.48], [12.51, 5.54, 1.71], [13.97, 11.04, 13.02], [4.85, 7.51, 7.48], [3.56, 13.77, 12.27], [3.63, 0.87, 6.24], [6.79, 13.5, 4.83]], "Se": [[3.76, 7.74, 12.11], [13.2, 3.03, 1.28], [14.24, 11.09, 10.45], [10.02, 1.38, 0.47], [2.88, 11.25, 12.05], [7.87, 9.29, 1.95], [5.94, 13.14, 13.31], [0.97, 1.38, 11.15], [9.46, 10.94, 5.08], [10.07, 8.14, 7.31], [3.17, 4.9, 5.68], [11.13, 4.66, 8.2], [12.06, 0.57, 9.0], [11.16, 8.45, 2.99], [8.74, 12.51, 8.17], [2.27, 5.74, 9.29], [3.1, 9.04, 4.71], [8.91, 0.42, 11.16], [12.02, 11.35, 7.84], [10.16, 6.91, 11.06], [0.08, 3.33, 7.42], [5.7, 11.27, 10.04], [3.97, 2.95, 12.53], [7.58, 3.76, 9.95], [3.94, 9.49, 1.24], [6.8, 5.63, 12.78], [0.61, 5.13, 13.05], [5.58, 6.43, 2.86], [6.73, 2.87, 1.03], [12.36, 9.03, 13.31], [8.11, 1.31, 7.25], [10.76, 12.31, 1.77], [12.86, 12.39, 4.97], [2.54, 13.99, 0.39], [13.35, 7.76, 8.83], [5.56, 1.43, 4.33]], "Te": [[1.3, 13.63, 7.73], [3.06, 3.34, 2.13], [8.91, 10.62, 11.86], [10.37, 1.35, 4.48], [4.32, 2.42, 8.51], [11.35, 5.08, 4.22], [14.14, 9.73, 2.16], [0.67, 6.47, 3.31], [9.68, 5.42, 0.45], [2.17, 12.73, 3.66], [7.19, 5.22, 6.29], [6.46, 7.66, 9.76], [6.27, 9.63, 6.22], [12.26, 13.46, 13.11], [2.87, 9.58, 8.46], [5.04, 12.78, 6.98], [5.76, 12.0, 2.67], [11.7, 3.15, 11.93]]}}, "density": {"method": "The volume that VASP's r²SCAN+rVV10 gave after the learned potential's quench.", "known_error": "It was about 4% under the measured density in 32 chalcogenide glasses and films.", "g_per_cm3": 5.13}, "thermal_conductivity": {"method": "Calculated by the harmonic theory of Allen and Feldman, in r²SCAN+rVV10 without spin, by our plane-wave PAW DFT code. That relaxed the cell's atoms again at its volume, to 0.003 eV/Å, and found its force constants by perturbation theory, at 300 eV and Γ. They were interpolated to 4×4×4 wavevectors, with the long-ranged forces of the Born charges. A mode's diffusivity sums its couplings to the others by the heat flux, and we gave that sum's delta function a Gaussian's standard deviation of 0.36 meV, which is four spacings of the lower half of the modes. The modes have Bose–Einstein statistics, and the structure is frozen at every temperature. Anharmonicity, the long free paths of sound waves, any electrons' heat and a film's interfaces are left out.", "known_error": "It usually reads low, and it failed its check on changes. For about 35 chalcogenide glasses and films at room temperature, it gave a median of about 0.75 of the measured value, and 0.6 to 1.15 for eight in ten. Most bulk selenides read about 0.7, as did Ge₂Sb₂Te₅, the best-measured film, while one laboratory's films and two Te-rich glasses mostly read high. It followed the changes among bulk Ge–Ga–Se glasses, but among like tellurides it did worse than assuming none. Other temperatures are unchecked, and many such glasses soften or crystallise below 600 K.", "at_300_k_w_per_m_k": 0.174, "along_x_y_and_z_at_300_k_w_per_m_k": [0.182, 0.186, 0.154], "by_temperature_w_per_m_k": {"100 K": 0.159, "150 K": 0.168, "200 K": 0.171, "250 K": 0.173, "300 K": 0.174, "400 K": 0.175, "500 K": 0.175, "600 K": 0.176}}, "dielectric_response": {"method": "Perturbation theory in r²SCAN+rVV10 by our DFT code, on one shifted k-point, with the ions' part from the harmonic modes at Γ. One soft mode can dominate that part in a cell.", "known_error": "These weren't checked against measurements, and defect levels in a quenched cell's gap can inflate them. In 99 chalcogenide cells the electronic constant was a median 6% above that of a method in VASP, and the static one 9%. In this cell, the program warned that the k-points may be too few for this response.", "electronic_dielectric_constant": 14.0, "static_dielectric_constant": 28.3, "mean_born_charges_e": {"Ge": 2.36, "Sb": 2.83, "Se": -2.16, "Te": -1.68}}, "run_times": ["r²SCAN+rVV10 relaxation, perturbation theory with a field and Allen–Feldman sums in our DFT code (97 atoms): 1,117 s on 16 vCPUs (AMD EPYC)."]}